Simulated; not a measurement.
{"formula": "Sb2Te3", "space_group": "R-3m", "property": "point defect", "of": {"defect": "F on Te's site", "site": ["Te", "3a", 0, 0, 0]}, "method": {"name": "HSE06 supercell at one k-point, with the atoms relaxed from where r²SCAN+rVV10 left them after a search in PBEsol, and corrected for its size, with r²SCAN+rVV10's changes of energy in a larger supercell of 95 atoms", "program": "VASP 6.6.1, with our DFT code for the band gap and the permittivities, and pydefect 0.10.1 for the correction", "known_error": "Twenty donors' levels were 0.13 eV from measured ones on average, but the eight deeper than 0.1 eV were 0.3 off and the worst 1.2; those tests had no larger supercell and no relaxation in the hybrid."}, "notes": ["Only the nearest neighbours are listed, so longer bonds may be left out. An element's sites are numbered in the order in which the structure lists them.", "The remaining notes are on the crystal's structure and ground state.", "The ground state's two gaps alone don't show whether spin–orbit coupling has inverted the bands.", "Without spin–orbit coupling, a narrow gap in r²SCAN+rVV10 of a compound of Sb, Te, Hg or Tl can be too wide as well as too narrow.", "With spin–orbit coupling a gap in r²SCAN+rVV10 is usually too narrow, unless the bands are inverted, so it needn't be nearer the real one than the gap without."], "caution": "The crystal's structure or ground state is in some doubt; see the notes after the results.", "values": {"host_band_gap_eV": 0.45, "stable_charges": [1, -1], "transition_levels": [{"charges": "+1/-1", "above_valence_band_eV": 0.27, "below_conduction_band_eV": 0.17}]}, "structure": {"cell": {"a": 4.284, "c": 30.999}, "sites": [["Sb", "6c", 0, 0, 0.3971], ["Te", "3a", 0, 0, 0], ["Te", "6c", 0, 0, 0.2148]], "relaxed_in": "r²SCAN+rVV10", "starting_structure": "a measured one from the Crystallography Open Database"}, "ground_state": {"method": "r²SCAN+rVV10", "program": "our DFT code", "energy_above_hull_meV_per_atom": 0, "magnetic_order": "none"}, "notes_on_the_results": {"notes": ["Charges from +1 to −1 were calculated, in a supercell of 50 atoms whose images lie 11.3 Å apart. There, at one mean-value k-point, away from Γ, VASP relaxed 19 defect structures with PBEsol, and then, with r²SCAN+rVV10, the best at each charge that the defect held. A relaxation stops, often at its first step in the second functional, once it is predicted to gain under 4 meV more in the first or 8 meV in the second, and that gain is counted. One that runs out of steps may have up to 50 meV left. The size correction (after Kumagai and Oba) uses a static permittivity of 26 to over 200 by axis, from our DFT code's perturbation theory with r²SCAN. That functional gives this crystal a direct gap of only 0.31 eV, so the permittivity is a rough one, from a coarse k-mesh that avoids the points of high symmetry. Each of two sites of Te had its own search through the charges. The numbers here are for the site Te1, on which the defect costs least in r²SCAN+rVV10, to within 0.05 eV, at a charge of −1.", "VASP then relaxed the perfect cell and two of the defect's structures in HSE06, on the same lattice but without dispersion forces. The perfect cell's atoms moved by up to 0.06 Å, which gained 0.09 eV, and the defect's structures were given the same moves beforehand. The valence-band top is the perfect cell's highest level, moved by r²SCAN's step from its k-point to the true top. The gap of 0.45 eV is HSE06's by our DFT code on r²SCAN's structure, plus the 0.01 eV by which relaxing widened it at the cell's k-point. These values leave out spin–orbit coupling, which narrows the ground state's gap by 0.20 eV.", "With r²SCAN+rVV10, VASP also relaxed the states that are stable or nearly so in a larger supercell, of 95 atoms whose images lie 14.9 Å apart, and corrected them likewise. That changed their energies by −0.08 eV at +1 and −0.04 eV at −1. HSE06 wasn't run in that cell, and its energies at those charges are given the same changes.", "As the Fermi level rises through the gap, the defect's charge goes from +1 to −1. (+1/−1) lies 0.27 eV above the valence-band top and 0.17 eV below the conduction-band bottom. It takes more than one electron at once (negative U), and there the charge 0 lies 0.17 eV higher by a hydrogen-like estimate.", "Counting from the valence-band top, the study from r²SCAN+rVV10's energies, in HSE06's gap of 0.44 eV on r²SCAN's structure, has (+1/−1) at 0.19 eV.", "At a charge of +1, it has 3 Sb at 2.16 to 2.75 Å, where Te had 6 Sb at 3.15 Å, and lies 1.2 Å off the site. At a charge of −1, it has 3 Sb at 2.20 to 2.81 Å, where Te had 6 Sb at 3.15 Å, and lies 1.3 Å off the site, and one Sb atom has moved 0.9 Å towards the defect's site.", "The defect's own relaxation in HSE06 gained 0.08 eV at +1 and 0.13 eV at −1.", "The levels on the other site are only for information, and are from r²SCAN+rVV10's energies in the first supercell, counted from HSE06's valence-band top. On Te2 it costs 0.03 eV more in mid-gap, and has (+1/−1) at 0.25 eV.", "The remaining notes are on the crystal's structure and ground state.", "Learned potentials relaxed some other structures of this formula and put them higher, and DFT didn't calculate them, so one may still be lower."]}, "run_times": {"this_property": ["Our DFT code, r²SCAN single point, 2 runs (5 atoms): 3 s (64 k-points) and 5 s (338 k-points) on 4 vCPUs (AMD EPYC 9R45).", "Our DFT code, r²SCAN single point with band energies (5 atoms, 169 k-points, bands at 88 k-points): 3 s on 16 vCPUs (Intel Xeon).", "Our DFT code, r²SCAN single point with band energies, 4 runs (5 atoms): from 3 s (121 k-points, bands at 4 k-points) to 5 s (169 k-points, bands at 23 k-points) on 4 vCPUs, summing to 16 s.", "Our DFT code, HSE06 single point with band energies (5 atoms, 100 k-points, bands at 8 k-points): 64 s on 16 vCPUs (AMD EPYC).", "Our DFT code, r²SCAN DFPT permittivity and Born charges with their ground state (5 atoms, 50 k-points): 73 s on 4 vCPUs (AMD EPYC).", "Our DFT code, r²SCAN DFPT Γ-point phonons with their ground state (5 atoms, 50 k-points): 2.5 min on 4 vCPUs (AMD EPYC).", "pydefect, finite-size charge corrections, 21 runs: 2 to 4 s each on 4 vCPUs, summing to 55 s.", "Its runs, timed or not, include those on the perfect crystal, and the semilocal search for the defect's structures."]}}